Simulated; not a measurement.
{"formula": "Ba4ZrV3O12", "space_group": "C2", "property": "magnetic ordering temperature, exchange couplings and magnons", "method": {"name": "r²SCAN+U (U = 1 eV on V) fit to collinear orders' energies, with a classical Monte Carlo", "program": "The DFT code and UppASD 6.0.2", "known_error": "On oxides and fluorides with a U it was mostly too low, and came within a quarter of the measured ordering temperature for 7 of 9 in our first test but only 1 of 11 in a second, where it gave 0.1 to 2 times the measured one, and it was far too high for a ferromagnetic iodide."}, "notes": ["The couplings are from the energies of collinear orders, with the relaxed crystal held. 23 runs were made, in cells of up to 80 atoms. The k-meshes have 18 to 36 points.", "The magnons are from linear spin-wave theory without anisotropy.", "The Curie–Weiss temperature is much rougher than an ordering temperature, and can have the wrong sign where couplings compete.", "A coupling's neighbours are the number of such pairs that an atom of its first site has, on average.", "With the same couplings, quantum spins S would have mean-field and Curie–Weiss temperatures (S + 1)/S times as large as these classical ones.", "With a U the couplings and magnons may still be too strong. Classical spins order too low, which can hide that in the temperature.", "An element's sites are numbered as they come in the structure.", "The remaining notes are on the crystal's structure and ground state.", "r²SCAN+U can choose the wrong magnetic order, or give one to a crystal that really has none.", "A U can give moments to a compound with one d electron that really has none, as it does the metal SrVO₃, and VO₂, whose ions really pair.", "With a U, an order of the d orbitals can distort a crystal far more than it really does."], "caution": "Some of these results are doubtful; see the notes after them.", "structure": {"cell": {"a": 10.052, "b": 5.797, "c": 9.961, "beta": 108.31}, "sites": [["Ba", "4c", 0.1315, 0, 0.3942], ["Ba", "4c", 0.2164, 0.4836, 0.1519], ["Zr", "2a", 0, 0.9873, 0], ["V", "2b", 0, 0.5155, 0.5], ["V", "4c", 0.0951, 0.4828, 0.7712], ["O", "4c", 0.0395, 0.7166, 0.867], ["O", "4c", 0.0437, 0.2343, 0.8737], ["O", "4c", 0.1081, 0.4869, 0.38], ["O", "4c", 0.1211, 0.7264, 0.6284], ["O", "4c", 0.1219, 0.2792, 0.6363], ["O", "4c", 0.2116, 0.9767, 0.1187]], "relaxed_in": "r²SCAN+U (U = 1 eV on V)", "starting_structure": "a calculated one from the Open Quantum Materials Database"}, "values": {"neel_temperature_K": 44, "mean_field_temperature_K": 83, "curie_weiss_temperature_K": -48, "model_keeps_the_order": true, "magnon_bandwidth_meV": 60, "fastest_magnon_speed_km_per_s": 17, "slowest_magnon_speed_km_per_s": 8.6, "mean_spins_with_what_they_induce_μB": {"V1": 1.0, "V2": 1.0}, "chief_couplings": [{"pair": "V1–V2", "distance_Å": 2.57, "neighbours": 2, "spins": "opposed", "J_meV": -9.8}, {"pair": "V1–V2", "distance_Å": 6.35, "neighbours": 2, "spins": "parallel", "J_meV": -0.38}, {"pair": "V1–V2", "distance_Å": 6.52, "neighbours": 2, "spins": "parallel", "J_meV": 0.32}, {"pair": "V2–V2", "distance_Å": 5.13, "neighbours": 1, "spins": "parallel", "J_meV": 2.0}, {"pair": "V2–V2", "distance_Å": 5.47, "neighbours": 2, "spins": "parallel", "J_meV": 2.6}, {"pair": "V2–V2", "distance_Å": 5.8, "neighbours": 2, "spins": "opposed", "J_meV": -3.1}, {"pair": "V2–V2", "distance_Å": 5.8, "neighbours": 2, "spins": "opposed", "J_meV": 0.23}, {"pair": "V1–V1", "distance_Å": 5.8, "neighbours": 2, "spins": "parallel", "J_meV": -0.4}]}, "ground_state": {"method": "r²SCAN+U", "program": "dft", "energy_above_hull_meV_per_atom": 44, "magnetic_order": "antiferromagnetic"}, "notes_on_the_results": {"notes": ["They are fitted to E = −Σ J e·e over pairs of unit vectors, so a positive J favours parallel spins. There are 14 couplings, out to 6.5 Å, which take in those of longer bonds. Of the couplings, 6 are too small to tell from none, and taken as none. The fit has no separate term for one bond within that reach, at 6.51 Å, so its coupling is either missing or taken in by others. The fit misses the energies by 0.18 meV per spin, where those energies span 20 meV per spin.", "All of one atom's couplings add up to: V1 +18.7, V2 +22.7 meV. In such a sum each counts as positive where it favours this order. In the model, parallel spins lie 17 meV per spin above this order, with the structure held.", "In the model this order is stable against every small turn, so no spiral, canting or other order lies lower.", "The remaining notes are on the crystal's structure and ground state.", "The crystal's relaxation began in space group R-3m with 20 atoms in the primitive cell, and didn't keep that symmetry.", "The lowest calculated mixture of competing phases rests on the fitted energy of V, with which that metal's compounds are usually off by 0.1 eV for each of its atoms, and seldom by over 0.3. Alloys and other metal-rich compounds of V are left out in r²SCAN+U, and one of them might lower the mixture.", "Against the structure on which the magnetic orders were first compared, the lowest one's relaxation strains the crystal by up to 1.2% and shifts atoms by up to 0.11 Å."]}, "run_times": {"this_property": ["r²SCAN+U single point, 23 runs (spin-polarised): from 30 s (40 atoms, 36 k-points) to 4.4 min (80 atoms, 3×3×3 k-mesh) on 16 vCPUs (AMD EPYC), summing to 47 min.", "UppASD, classical Heisenberg Monte Carlo temperature scan with the model's ground state and spin waves (6 spins and 28 couplings per cell, supercells of some thousands of spins): 21 s on 16 vCPUs (AMD EPYC).", "Together these used 13 vCPU-hours."]}}